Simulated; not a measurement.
{"formula": "CuMnTeS", "space_group": "R3m", "property": "electric field gradients and quadrupole couplings", "method": {"name": "r²SCAN", "program": "dft", "known_error": "In our tests on 74 crystals, none a known magnet or with a U, 83 quadrupole couplings lay typically 10% from the measured ones, but small ones can be far off, and in four salts with nearly degenerate d orbitals Fe's Mössbauer splittings were mostly 1.6 to 3 times too large."}, "notes": ["The gradients are for atoms at rest. Vzz is the tensor's principal value of largest size. A coupling is the size of eQVzz/h, for the isotope's tabulated quadrupole moment Q (Stone, IAEA, INDC(NDS)-0833, 2021).", "Spin–orbit coupling is left out, which can move the gradients at and beside Te. In our tests it moved some heavy elements' by next to nothing, and Bi's in Bi₂Se₃ by over half.", "The gradients are those of the magnetic state, whose order, uneven filling of the orbitals or slight distortion can give a site a gradient or an asymmetry that the structure's symmetry forbids. Where it makes a site's atoms differ, the largest is given. An NQR line leaves out the hyperfine field of that order, which would split it.", "The remaining notes are on the crystal's structure and ground state.", "A non-collinear magnetic order, of which none was calculated, may be lower.", "Without a U, r²SCAN can turn an insulating sulfide or selenide with moments into a metal, as r²SCAN did GaV₄S₈ in our tests, though most such metals had no gap in HSE06 either.", "r²SCAN can give a metal moments that are too large, or that the real one lacks, and can choose the wrong order."], "caution": "Some of these results are doubtful; see the notes after them.", "values": {"sites": {"Cu": {"Vzz_1e21_V_per_m2": -4.66, "asymmetry": 0.05, "Vzz_axis": "along c (towards a neighbouring S)", "isotope": "63Cu", "quadrupole_coupling_size_MHz": 24.8, "highest_NQR_line_MHz": 12.4}, "Mn": {"Vzz_1e21_V_per_m2": 2.84, "asymmetry": 0.01, "isotope": "55Mn", "quadrupole_coupling_size_MHz": 22.6, "highest_NQR_line_MHz": 6.79}, "Te": {"Vzz_1e21_V_per_m2": -20.2, "asymmetry": 0.24}, "S": {"Vzz_1e21_V_per_m2": 1.24, "asymmetry": 0.26, "isotope": "33S", "quadrupole_coupling_size_MHz": 2.08, "highest_NQR_line_MHz": 1.05}}}, "structure": {"cell": {"a": 3.969, "c": 20.346}, "sites": [["Cu", "3a", 0, 0, 0], ["Mn", "3a", 0, 0, 0.4779], ["Te", "3a", 0, 0, 0.6132], ["S", "3a", 0, 0, 0.1112]], "relaxed_in": "r²SCAN", "starting_structure": "a calculated one from the Alexandria database"}, "ground_state": {"method": "r²SCAN", "program": "dft", "energy_above_hull_meV_per_atom": 77, "magnetic_order": "antiferromagnetic"}, "notes_on_the_results": {"notes": ["By Löwdin's projections, Cu's d orbitals hold 9.71 electrons, and dxy + dx²−y² − (dxz + dyz)/2 − dz² is −0.01, with z along the axis of Vzz. These counts move charge from anions to cations, so they compare only between sites with like neighbours, and to about 0.03 electron. A positive imbalance makes Vzz more positive, but uneven p orbitals, which aren't counted, often outweigh it.", "At Mn, Te and S, a coarser mesh of k-points may change the gradient by up to a quarter, or by 0.04 × 10²¹ V/m² where it is small.", "The remaining notes are on the crystal's structure and ground state.", "In its magnetic order, a distortion strains the crystal by up to 1.5% and shifts atoms by up to 0.01 Å, which is averaged out in the structure that is given."]}, "run_times": {"this_property": ["r²SCAN single point with electric field gradients, 2 runs (8 atoms, spin-polarised): 68 s (1,008 k-points) and 2.0 min (2,112 k-points) on 16 vCPUs (AMD EPYC).", "r²SCAN single point (8 atoms, 1,568 k-points, spin-polarised): 2.1 min on 16 vCPUs (AMD EPYC).", "Together these used 84 vCPU-minutes."]}}